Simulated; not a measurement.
{"property": "binding of a point defect to a dislocation", "host": "SiC", "host_structure": "4H", "dislocation": "basal 90° Shockley partial", "burgers_vector": "1/3⟨1-100⟩, 1.78 Å long", "line": "⟨11-20⟩", "glide_plane": "(0001)", "core": "C core", "form": "glide set, with the double-period reconstruction", "defect": "As in place of Si", "series": ["Substitutes for Si, and its vacancy, at the basal 90° Shockley partial (C core; double period) in 4H-SiC, by defect", "As in place of Si at the dislocations of 4H-SiC, by dislocation"], "definition": "The defect's energy in the perfect crystal less that at its best place found at the core, each over the same cell without it, so that a positive value means attraction. The defect is defined by the atoms added and removed, and may take any shape. The main value has the Fermi level at the middle of each method's own gap, and on each side the charge that HSE06 makes stable there, among those found. The cores' own bands keep their filling.", "cell": "A periodic cell of 896 atoms, 12.3 Å long along the line, has two straight dislocations of opposite sign, joined by a ribbon of single Shockley stacking fault. Each lies 19 Å from the nearest other, and the cell was strained to cancel its mean stress, except along the line. The two cores are chemically unlike. One dislocation takes the defect.", "method": "Plane-wave PAW DFT in our DFT code, at 0 K, with no vibrations or spin–orbit coupling. Every run has a cutoff of 330 eV (the middle of its fade, and below the program's default for many elements) and Gaussian smearing of 0.01 eV. r²SCAN relaxed the structures, at its own lattice. The values in HSE06 and a dielectric-dependent r²SCAN hybrid (15.1% exact exchange, which is 1/ε∞ in r²SCAN) are single points on those. Each supercell's energy follows our DFT code's search for lower electronic states, magnetic ones included. The reference is a perfect supercell of 896 atoms with the same length along the line. Forces are under 0.02 eV/Å, at the k-point (¼, ¼, ¼). Charged cells have Kumagai and Oba's correction, with r²SCAN's static permittivity (a mean of 10.0), and the two cells are aligned by the potential at the atoms farthest from the cores. A charge counts only where our own test finds its carriers bound to the defect, and not spread through the cell or along a core. A carrier that only a hybrid's own relaxation would trap is missed.", "search": "At the core the learned potential PET-MAD made 64 relaxations, from unlike sites and from random leaps. At each charge of the main search another learned potential relaxed 43 starts. DFT relaxed 21 structures: the lowest of those and some sites picked for their strain or bonding, and at other charges its own lowest and some with a bond opened. The perfect crystal was searched likewise, with 6 in DFT.", "known_errors": "This kind of calculation missed its small check against measurements. In Si, r²SCAN binds neutral O 44% and neutral B 90% more strongly than measured, and neutral Au 53% more weakly, though measurements average over sites. A weaker check of sites, mostly against images of nitride alloys, passed with 9 of 10: in eight cases in GaN, AlN and diamond (four from one experiment) r²SCAN puts the solute on the observed side of the core, as its size alone would, and in GaN it picks the dislocation that gathers more Al, but not the one that gathers more Mg. Binding energies in other hosts, and the charge levels, are unchecked. In 15 repeats, a cell with 1.8 times the atoms changed r²SCAN's binding by 0.025 eV (3%) on average, and by up to 0.08 eV (20%) for a charged dopant in GaAs. In 5, a longer line changed it by 0.016 eV (1%) on average. In 29 random cases, two searches from different seeds, one twice as wide and neither with exchanges of atoms, gave main values within 0.05 eV in 25. For a vacancy and an interstitial in SiC they differed by 0.6 and 0.7 eV (19 and 66%). In 6 cases the energy at some charge differed by over 0.1 eV, so the other charges and the levels are less sure. On 67 bindings in 14 semiconductors, r²SCAN in VASP differed by 0.024 eV (2%) on average, and at most by 0.18 eV (43%), for Cu in InP. That leaves out five in which VASP ended in another spin state, and those in which it gave no value. In 58 tests of r²SCAN, PBEsol and RPBE on small cells, these settings gave forces within 0.5% of those at 600 eV with the default cores.", "charge": {"at_the_core": 1, "in_the_perfect_crystal": 1}, "binding_energy_eV": {"r²SCAN": 0.29, "HSE06": 0.28, "dielectric-dependent r²SCAN hybrid": 0.28}, "agreement": "All find attraction. They span 0.01 eV, or 4% of their mean size.", "by_charge": {"+1": {"r²SCAN at the core": "4 C at 1.89–2.04 Å, 0.0 μB", "r²SCAN in the perfect crystal": "4 C at 1.92 Å, 0.0 μB", "binding_eV": {"r²SCAN": 0.29, "HSE06": 0.28}}, "0": {"r²SCAN at the core": "3 C at 1.90–2.02 Å, 1.0 μB", "r²SCAN in the perfect crystal": "leaves electrons in a band"}, "−1": {"r²SCAN at the core": "3 C at 1.90–2.03 Å, 0.0 μB", "r²SCAN in the perfect crystal": "leaves electrons in a band"}, "−2": {"r²SCAN at the core": "3 C at 1.90–2.04 Å, 1.0 μB", "r²SCAN in the perfect crystal": "not calculated"}, "−3": {"r²SCAN at the core": "3 C at 1.89–2.08 Å, 0.0 μB", "r²SCAN in the perfect crystal": "not calculated"}}, "charge_levels": {"about": "Transitions between the charges that count, in eV above the perfect crystal's valence edge, so with no shallow, hydrogen-like ones. HSE06 has only the charges that r²SCAN makes stable in or near its gap, at the core or in the crystal. The core's are given only within the window in which the clean core stays neutral, as judged by the clean array's bands and by opening a bond to trap two carriers.", "r²SCAN": {"crystal's_gap": 2.61, "in_the_perfect_crystal": "none found", "window": [0.48, 2.4], "at_the_core": {"+1/−1": 1.91, "−1/−2": 2.07}, "binding_eV_with_the_Fermi_level_at_the_window's_ends": [0.29, 1.6]}, "HSE06": {"crystal's_gap": 3.14, "in_the_perfect_crystal": "none found", "window": [0.49, 2.91], "at_the_core": {"+1/−1": 2.34, "−1/−2": 2.74, "−2/−3": 2.86}, "binding_eV_with_the_Fermi_level_at_the_window's_ends": [0.28, 1.65]}}, "by_place": {"about": "r²SCAN's binding at each unlike place that it relaxed, with the charge +1 there and in the perfect crystal. The crystal has hexagonal and cubic sites, and the reference is the lower, so a place of the other sort includes their difference.", "columns": ["x from the core's middle (Å)", "y", "the clean site's volume (% over the crystal's)", "nearest atoms", "binding (eV)"], "rows": [[-0.5, 0.6, 3.0, "4 C at 1.89–2.04 Å", 0.29], [0.5, 0.6, 5.9, "4 C at 1.90–2.08 Å", 0.28], [-3.0, 0.7, 5.6, "4 C at 1.88–2.06 Å", 0.17], [2.9, 0.6, 7.4, "4 C at 1.89–2.06 Å", 0.09], [2.6, -1.9, -5.8, "4 C at 1.88–1.93 Å", 0.06], [6.2, -9.4, 0.2, "4 C at 1.92–1.93 Å", -0.02, "between the dislocations"]]}, "structures_in_r²SCAN": {"about": "Of the main states. Atoms are given in Å from the guest, with z along the line, and at the core y normal to (0001). The crystal's nearest neighbours are 1.89 Å apart. A Löwdin charge depends on its basis, and suits only a comparison of the two places.", "clean_core": {"period_ang": 6.16, "in_6.16_ang_of_line": {"rings_of_3_4_5_or_7_atoms": {"5": 4, "7": 8}, "atoms_without_their_four_usual_neighbours": {"C bonded to 1 C and 3 Si": 4}}, "shortest_and_longest_bonds_ang": {"Si–C": [1.82, 2.0], "C–C": [1.68, 1.69]}, "least_and_greatest_bond_angle_deg": [92, 136]}, "at_the_core": {"ang_from_the_core's_middle": 0.8, "side": "away from the extra half-plane (stretched)", "clean_site's_Voronoi_volume_percent_over_the_crystal's": 3.0, "clean_site's_neighbours": {"C": 4}, "electron's_potential_energy_at_the_clean_site_over_the_far_atoms'_eV": 0.02, "nearest_atoms": "4 C at 1.89–2.04 Å", "ang_off_its_site": 0.02, "host_atoms_that_moved_over_0.3_bonds": 0, "Lowdin_charge_e": 1.1, "moment_added_to_the_cell_muB": 0.0, "charge_correction_eV": 0.07, "atoms": ["As 0.00 0.00 0.00", "C 1.18 -0.79 1.24", "C -1.79 -0.63 0.40", "C 0.45 1.91 0.22", "C -0.08 -0.79 -1.87", "C 2.69 -0.76 0.56", "Si -2.61 0.03 -1.15", "Si -0.42 2.53 -1.33", "Si 0.47 -2.62 -1.39", "C -1.60 -0.76 -2.52", "Si -0.41 2.52 1.84", "Si -2.42 0.03 2.02", "Si 0.63 -2.64 1.70", "C -2.28 1.91 -1.22", "Si -1.98 -2.55 0.32", "C -0.29 -3.23 0.21", "Si 1.07 0.00 3.10", "Si 1.08 -0.01 -3.11"]}, "in_the_perfect_crystal": {"nearest_atoms": "4 C at 1.92 Å", "ang_off_its_site": 0.01, "host_atoms_that_moved_over_0.3_bonds": 0, "Lowdin_charge_e": 1.2, "moment_added_to_the_cell_muB": 0.0, "charge_correction_eV": 0.07, "atoms": ["As 0.00 0.00 0.00", "C -1.81 -0.64 0.00", "C 0.91 -0.64 1.57", "C 0.91 -0.64 -1.57", "C 0.00 1.92 0.00", "Si -0.01 0.00 3.11", "Si -0.01 0.00 -3.11", "Si -2.69 0.00 1.56", "Si 2.70 0.00 1.54", "Si -2.69 0.00 -1.56", "Si 2.70 0.00 -1.54", "Si -0.90 2.53 1.56", "Si -0.90 2.53 -1.56", "Si 1.81 2.53 0.00", "Si 0.89 -2.56 1.55", "Si 0.89 -2.56 -1.55", "Si -1.79 -2.56 0.00", "C 0.00 -3.15 0.00"]}}, "run_times": ["r²SCAN relaxation of the host alone in the dipole's cell, with a search for lower electronic states, in our DFT code (896 atoms): 516 s on 32 vCPUs (AMD EPYC).", "a search of a defect's sites and shapes, with the learned potential PET-MAD, 2 runs (896 atoms): 202 to 219 s each on 16 vCPUs (Intel Xeon).", "r²SCAN relaxation of the defect in the dipole's cell, with a search for lower electronic states, in our DFT code, 21 runs (896 atoms): 34 to 88 s each on one H100.", "relaxations with a learned potential, and not DFT, 8 runs (896 atoms): 7 to 27 s each on one shared H100.", "r²SCAN relaxation of the host after the guest has left, in the dipole's cell, with a search for lower electronic states, in our DFT code, 8 runs (896 atoms): 36 to 41 s each on one H100.", "HSE06 single point of the defect in the dipole's cell, with a search for lower electronic states, in our DFT code, 5 runs (896 atoms): 72 to 103 s each on one H100.", "HSE06 single point of the host alone in the dipole's cell, with a search for lower electronic states, in our DFT code (896 atoms): 58 s on one H200.", "r²SCAN relaxation of carriers that the clean core traps, in the dipole's cell, with a search for lower electronic states, in our DFT code, 2 runs (896 atoms): 707 to 1,144 s each on 32 vCPUs (AMD EPYC).", "HSE06 single point of carriers that the clean core traps, in the dipole's cell, with a search for lower electronic states, in our DFT code (896 atoms): 91 s on one H200.", "dielectric-dependent r²SCAN hybrid single point of the defect in the dipole's cell, with a search for lower electronic states, in our DFT code (896 atoms): 93 s on one H100.", "dielectric-dependent r²SCAN hybrid single point of the host alone in the dipole's cell, with a search for lower electronic states, in our DFT code (896 atoms): 86 s on one H100.", "r²SCAN relaxation of the host alone in the perfect supercell, with a search for lower electronic states, in our DFT code (896 atoms): 455 s on 32 vCPUs (AMD EPYC).", "r²SCAN relaxation of the defect in the perfect supercell, with a search for lower electronic states, in our DFT code, 6 runs (896 atoms): 33 to 72 s each on one H100.", "HSE06 single point of the defect in the perfect supercell, with a search for lower electronic states, in our DFT code (896 atoms): 75 s on one H100.", "HSE06 single point of the host alone in the perfect supercell, with a search for lower electronic states, in our DFT code (896 atoms): 61 s on one H200.", "dielectric-dependent r²SCAN hybrid single point of the defect in the perfect supercell, with a search for lower electronic states, in our DFT code (896 atoms): 92 s on one H100.", "dielectric-dependent r²SCAN hybrid single point of the host alone in the perfect supercell, with a search for lower electronic states, in our DFT code (896 atoms): 88 s on one H100."]}